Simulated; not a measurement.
{"formula": "C13H19N5O3", "space_group": "P-1", "property": "orbital make-up of the electronic states", "method": {"name": "r²SCAN+rVV10, with Löwdin's projections of the states", "program": "our DFT code", "known_error": "In our tests on 61 crystals, our DFT code and VASP agreed within 0.05 eV on a centre and 1 point on a share nine times in ten, but another choice of orbitals often changes a share by 10 to 60% of itself, and typically moves a centre by 0.1 eV, or by 0.3 for an early metal's d and 0.7 for a metal's p."}, "notes": ["Our DFT code projects the states on free atoms' orbitals, made orthogonal by Löwdin's method, and our own script averages over energy, so counts and shares are approximate.", "A shell's centre is the mean energy of the middle 80% of its filled states, over all its element's atoms, and its marks are the means around their 10% and 90% points. Its count includes its share of the bonds, so a formally empty shell has one too.", "What a shell has below the lowest energy that is counted, as in the 2s bands of N, O and F, is left out, so its count can be short.", "Energies are from the valence-band top, and states are counted down to −12 eV. A shell may have gaps between its marks, so its centre is a mean and needn't be a level. Weight in a distant band can pull a mark far out, and the centre too.", "The shares of the highest filled and the lowest empty state are means over any states that are degenerate with them. Those within 0.3 eV can differ, since a flatter band nearby can outweigh that state.", "The rest of the states lies in shells that aren't named, such as most elements' outer s, or in no orbital, as between the atoms.", "The remaining notes are on the crystal's structure and ground state.", "In a crystal of molecules, the gap in r²SCAN+rVV10 was typically 35 to 45% narrower than by G₀W₀ in our tests."], "caution": "The crystal's structure or ground state is in some doubt; see the notes after the results.", "values": {"filled_shells": {"C 2p": {"electrons_per_atom": 2.6, "centre_eV": -4.78, "lower_mark_eV": -8.6, "upper_mark_eV": -1.7}, "H 1s": {"electrons_per_atom": 0.7, "centre_eV": -4.93, "lower_mark_eV": -9.1, "upper_mark_eV": -2.3}, "O 2p": {"electrons_per_atom": 4.7, "centre_eV": -2.54, "lower_mark_eV": -6.2, "upper_mark_eV": -0.1}, "N 2p": {"electrons_per_atom": 3.5, "centre_eV": -4.54, "lower_mark_eV": -9.9, "upper_mark_eV": -0.4}}, "shares_within_0.3_eV_of_the_valence_band_top_percent": {"O 2p": 59, "N 2p": 27, "C 2p": 11, "H 1s": 1, "the rest": 3}, "shares_within_0.3_eV_of_the_conduction_band_bottom_percent": {"C 2p": 60, "N 2p": 29, "O 2p": 5, "H 1s": 1, "the rest": 5}, "shares_of_the_highest_filled_state_percent": {"O 2p": 53, "N 2p": 26, "C 2p": 18, "H 1s": 1, "the rest": 2}, "shares_of_the_lowest_empty_state_percent": {"C 2p": 59, "N 2p": 31, "O 2p": 4, "H 1s": 2, "the rest": 5}}, "structure": {"cell": {"a": 7.042, "b": 10.034, "c": 10.767, "alpha": 87.5, "beta": 86.06, "gamma": 67.37}, "sites": [["C", "2i", -0.0263, 0.0883, 0.1384], ["C", "2i", 0.1106, 0.4643, 0.6467], ["C", "2i", 0.0347, 0.8576, 0.1791], ["C", "2i", 0.2656, 0.5116, 0.5756], ["C", "2i", 0.086, 0.4189, 0.307], ["C", "2i", 0.1753, 1.0119, 0.1068], ["C", "2i", 0.2628, 0.9805, 0.5464], ["C", "2i", 0.3268, -0.0281, 0.7764], ["C", "2i", 0.2676, 0.3273, 0.9616], ["C", "2i", 0.3101, 0.8967, 0.4261], ["C", "2i", 0.3795, 0.8909, 0.6546], ["C", "2i", 0.4216, 0.4919, 0.872], ["C", "2i", 0.4025, 0.7489, 0.1139], ["H", "2i", 0.1216, 0.798, 0.8683], ["H", "2i", 0.015, 0.7594, 0.2091], ["H", "2i", 0.1942, 0.5853, 0.499], ["H", "2i", 0.0972, 1.0197, 0.5705], ["H", "2i", 0.1234, 0.5492, 0.9524], ["H", "2i", 0.3198, 0.5715, 0.6376], ["H", "2i", 0.1591, 0.3499, 0.3857], ["H", "2i", 0.0518, 0.3495, 0.2437], ["H", "2i", 0.2983, 0.0773, 0.5331], ["H", "2i", 0.1914, 0.4628, 0.2592], ["H", "2i", 0.3516, 0.0727, 0.7678], ["H", "2i", 0.3959, 0.4186, 0.5399], ["H", "2i", 0.2369, 0.9678, 0.3488], ["H", "2i", 0.2938, 0.0458, 0.0663], ["H", "2i", 0.2535, 0.8091, 0.4333], ["H", "2i", 0.4182, 0.9056, 0.8508], ["H", "2i", 0.3526, 0.7908, 0.6683], ["H", "2i", 0.4756, 0.8478, 0.4021], ["H", "2i", 0.5455, 0.8584, 0.6349], ["O", "2i", 0.1444, 0.3362, 0.6649], ["O", "2i", 0.113, 0.3097, 0.0089], ["O", "2i", 0.4003, 0.6174, 0.8446], ["N", "2i", 0.1098, 0.0101, 0.8175], ["N", "2i", 0.2588, 0.4633, 0.9291], ["N", "2i", 0.2105, 0.8684, 0.1331], ["N", "2i", 0.399, 0.6239, 0.1524], ["N", "2i", 0.4503, 0.2143, 0.9395]], "relaxed_in": "r²SCAN+rVV10", "starting_structure": "a measured one from the Crystallography Open Database"}, "ground_state": {"method": "r²SCAN+rVV10", "program": "our DFT code", "energy_above_hull_meV_per_atom": 154, "magnetic_order": "none"}, "notes_on_the_results": {"notes": ["The remaining notes are on the crystal's structure and ground state.", "The crystal's relaxation moved far from the starting structure.", "Its volume ends 9% smaller and its cell's a ends 12% shorter than in the measured structure from which it began. The calculation leaves out thermal and zero-point expansion."]}, "run_times": {"this_property": ["Our DFT code, r²SCAN+rVV10 single point with density of states (80 atoms, 36 k-points, 324-point k-mesh for the density of states): 5.1 min on 16 vCPUs (Intel Xeon)."]}}